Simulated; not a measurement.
{"formula": "BaAg2BiSb", "space_group": "P4/nmm", "property": "Mössbauer parameters", "of": {"nucleus": "121Sb"}, "method": {"name": "r²SCAN+rVV10", "program": "dft", "known_error": "In our tests its isomer shifts missed 16 measured ones by 0.5 mm/s on average, and its quadrupole couplings missed 83 measured ones of various elements, three of them Sb's, by 10% in the median."}, "notes": ["The parameters are for atoms at rest. Velocities are for the γ ray of 37.13 keV. The coupling is eQVzz, for the ground level's tabulated quadrupole moment Q of −543 mb (Stone, IAEA, INDC(NDS)-0833, 2021).", "The isomer shift is against InSb, from the density at the nucleus by a straight line that is fitted to the measured shifts of 16 sites. In our tests that line put InSb itself at +0.47 mm/s, and not at zero. How well it ranks similar crystals hasn't been tested.", "Spin–orbit coupling is left out, which can move the gradients at and beside Bi and Sb. In our tests it moved some heavy elements' by next to nothing, and Bi's in Bi₂Se₃ by over half."], "values": {"sites": {"Sb": {"isomer_shift_mm_per_s": 1.19, "quadrupole_coupling_mm_per_s": -1.88, "Vzz_1e21_V_per_m2": 4.29, "asymmetry": 0, "Vzz_axis": "along c (towards a neighbouring Ag)"}}}, "structure": {"origin_choice": 2, "cell": {"a": 4.828, "c": 11.909}, "sites": [["Ba", "2c", 0.25, 0.25, 0.233], ["Ag", "2a", 0.75, 0.25, 0], ["Ag", "2c", 0.25, 0.25, 0.6449], ["Bi", "2b", 0.75, 0.25, 0.5], ["Sb", "2c", 0.25, 0.25, 0.8715]], "relaxed_in": "r²SCAN+rVV10", "starting_structure": "a calculated one from the Open Quantum Materials Database"}, "ground_state": {"method": "r²SCAN+rVV10", "program": "dft", "energy_above_hull_meV_per_atom": 0, "magnetic_order": "none"}, "notes_on_the_results": {"notes": ["By Löwdin's projections, Sb's valence shell holds 1.61 s and 4.02 p electrons, of which the p orbital along the axis of Vzz holds 1.33 electrons, and the two across it 1.35 each on average. These counts move charge from anions to cations, so they compare only between sites with like neighbours, and to about 0.03 electron. In our tests an imbalance of under 0.2 electron followed the gradient poorly. In a few test crystals an s electron was worth about −19 mm/s of shift, and a p electron +1.", "The remaining notes are on the crystal's structure and ground state.", "The crystal's relaxation began in space group P2_1/m with 10 atoms in the primitive cell, and ended within 0.03 Å of the higher symmetry of space group P4/nmm."]}, "run_times": {"this_property": ["r²SCAN+rVV10 single point with electric field gradients, 2 runs (10 atoms): 31 s (672 k-points) and 43 s (1,440 k-points) on 16 vCPUs (AMD EPYC).", "r²SCAN+rVV10 single point (10 atoms, 300 k-points): 19 s on 16 vCPUs (AMD EPYC).", "Together these used 25 vCPU-minutes."]}}